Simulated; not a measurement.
{"formula": "La2CoIr4As3", "space_group": "P-4m2", "property": "relaxed structure and formation energy", "method": {"name": "r²SCAN", "program": "our DFT code", "known_error": "On magnetic metals in our tests, it missed measured formation enthalpies by 0.08 eV per atom and volumes by 2% on average. Its competing phases and elements may have used any of our builds. Put on one zero, their energies agreed within 0.13 meV per atom in nine of ten, but about one magnetic run in fifty ended in another state."}, "notes": ["A learned potential took the relaxation's first steps, and DFT finished it. No distortion of lower symmetry was looked for, except any that an order of spins or orbitals brings, so the crystal may be unstable against one.", "The values with spin–orbit coupling rest on a further run, with no atom moved and the spins started along c. All the others leave it out. In our tests on six compounds, our DFT code and VASP differed by 0.01 eV per atom on average in the coupling's effect on the formation energy.", "The hull is built from a list of measured and predicted phases of these elements, in the same method. Most of those were relaxed by a learned potential and then loosely by DFT, which in a few left the potential's cell as it was.", "In our tests the cohesive energies of 22 transition metals missed by 0.4 eV per atom on average, and a compound carries its elements' errors in proportion.", "The states at the Fermi level are averaged over about 0.1 eV.", "A label such as Ir1 counts that element's sites, in the structure's order.", "Our list of phases has no other structure of this formula, so none was compared.", "r²SCAN puts the magnetic metals Cr, Fe and Co too low in energy beside many of their compounds, so one that has been made can seem unstable, most of all where that element is among its competing phases. In our tests, the formation energies of CoSb, Co₂P, Zr₂Co, HfCo₂, FeGe, FeSi and Cr₃Si lay about 0.1 to 0.2 eV per atom above measured ones, but those of Pt's alloys with Cr or Fe (CrPt₃, FePt, FePt₃ and Fe₃Pt) lay about as far below.", "r²SCAN can give a metal moments that are too large, or that the real one lacks, and can choose the wrong order."], "caution": "Some of these results are doubtful; see the notes after them.", "structure": {"cell": {"a": 4.224, "c": 10.245}, "sites": [["La", "2g", 0, 0.5, 0.245], ["Co", "1a", 0, 0, 0], ["Ir", "1c", 0.5, 0.5, 0.5], ["Ir", "1d", 0, 0, 0.5], ["Ir", "2g", 0, 0.5, 0.876], ["As", "1b", 0.5, 0.5, 0], ["As", "2g", 0, 0.5, 0.6377]], "relaxed_in": "r²SCAN", "before_relaxation": {"source": "a calculated one from the Alexandria database", "space_group": "P-4m2", "cell": {"a": 4.247, "c": 10.266}, "sites": [["La", "2g", 0, 0.5, 0.2428], ["Co", "1a", 0, 0, 0], ["Ir", "1c", 0.5, 0.5, 0.5], ["Ir", "1d", 0, 0, 0.5], ["Ir", "2g", 0, 0.5, 0.877], ["As", "1b", 0.5, 0.5, 0], ["As", "2g", 0, 0.5, 0.6387]]}}, "values": {"formation_energy_eV_per_atom": -0.785, "energy_above_hull_meV_per_atom": 34, "cohesive_energy_eV_per_atom": 5.75, "band_gap_eV": 0.0, "states_at_fermi_level_per_eV_per_atom": 0.44, "unenhanced_sommerfeld_coefficient_mJ_per_K2_per_mol_of_atoms": 1.04, "density_g_per_cm3": 12.09, "volume_Å3_per_atom": 18.28, "magnetic_order": "ferromagnetic", "kind_of_order_is_decided_in_this_method": false, "net_moment_μB_per_formula_unit": 2.52, "formation_energy_with_spin_orbit_eV_per_atom": -0.77, "band_gap_with_spin_orbit_eV": 0.0, "states_at_fermi_level_with_spin_orbit_per_eV_per_atom": 0.44, "dimensions_of_bonding": 3, "is_polar": false, "nearest_neighbours_Å": {"Ir–As": 2.44, "Co–Ir": 2.46, "La–As": 3.22}, "neighbours": {"La": "6 As (4 at 3.22 and 2 at 3.28 Å), 8 Ir (4 at 3.23 and 4 at 3.36 Å) and 2 Co at 3.28 Å [LaAs₆ trigonal prism; 1 more As at 4.02 Å]", "Co": "4 Ir at 2.46 Å, 4 As at 2.99 Å and 4 La at 3.28 Å", "Ir1 and Ir2": "4 As at 2.54 Å, 4 Ir at 2.99 Å and 4 La at 3.36 Å [IrAs₄ tetrahedron]", "Ir3": "3 As (1 at 2.44 and 2 at 2.46 Å), 2 Co at 2.46 Å and 4 La at 3.23 Å", "As1": "4 Ir at 2.46 Å, 4 Co at 2.99 Å and 4 La at 3.28 Å", "As2": "5 Ir (1 at 2.44 and 4 at 2.54 Å) and 4 La at 3.22 Å"}, "lowest_mixture_of_other_formulas": [{"formula": "LaAs", "space_group": "Fm-3m", "share_of_atoms": 0.4, "formation_energy_eV_per_atom": -1.838, "structure_is_from": "the Materials Project"}, {"formula": "Ir", "share_of_atoms": 0.35}, {"formula": "IrAs2", "space_group": "P2_1/c", "share_of_atoms": 0.15, "formation_energy_eV_per_atom": -0.555, "structure_is_from": "the Materials Project"}, {"formula": "Co", "share_of_atoms": 0.1}], "energy_above_that_mixture_meV_per_atom": 34}, "notes_on_the_results": {"notes": ["Through its 6 As, La shares faces with 2 La, edges with 2 La, 2 Co and 9 Ir, and corners with 8 La (La–As–La 126 to 136°), 4 Co and 10 Ir. Through its 4 As, Co shares edges with 4 La, 4 Co and 4 Ir, and corners with 8 La, 4 Co (Co–As–Co 180°) and 8 Ir. Through their 4 As, Ir1 and Ir2 each share edges with 4 La and 4 Ir, and corners with 8 La and 8 Ir (Ir–As–Ir 113 to 124°). Through its 3 As, Ir3 shares edges with 5 La and 2 Co, and corners with 2 La, 4 Co and 10 Ir (Ir–As–Ir 105 to 124°).", "The formation energy is relative to double hcp La, ferromagnetic fcc Co (lower in r²SCAN than its usual form), fcc Ir and black As (not its usual form).", "The magnetic order is undecided, since the lowest states are too close to rank with confidence."]}, "run_times": {"relaxation_and_ground_state": ["The learned potential PET-OMat, first guess at the structure, which DFT may not use (10 atoms): 10 s on 4 vCPUs (AMD EPYC).", "Our DFT code, r²SCAN single point, 4 runs (10 atoms): from 14 s (256 k-points, light settings) to 36 s (324 k-points, spin-polarised, light settings) on 4 vCPUs, summing to 99 s.", "Our DFT code, r²SCAN single point, 10 runs (spin-polarised): from 22 s (20 atoms, 128 k-points, light settings) to 81 s (40 atoms, 64 k-points, light settings) on 16 vCPUs (AMD EPYC), summing to 6.6 min.", "Our DFT code, r²SCAN relaxation (10 atoms, 200 k-points, spin-polarised, 6 steps): 26 s on 16 vCPUs (AMD EPYC).", "Our DFT code, r²SCAN single point with band energies (10 atoms, 576 k-points, bands at 126 k-points, spin-polarised): 42 s on 16 vCPUs (AMD EPYC).", "Our DFT code, r²SCAN single point with density of states (10 atoms, 147 k-points, 1,176-point k-mesh for the density of states, spin-polarised): 21 s on 16 vCPUs (AMD EPYC).", "Our DFT code, r²SCAN+SOC single point with density of states (10 atoms, 147 k-points, 1,176-point k-mesh for the density of states): 60 s on 16 vCPUs (AMD EPYC).", "Together these used 2.6 vCPU-hours."]}}